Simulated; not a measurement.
{"formula": "Ca2HfSnN4", "space_group": "P2/m", "property": "band gap under pressure", "method": {"name": "r²SCAN, from cells of slightly less and more volume with the shape and atoms relaxed, at 0 K", "program": "dft", "known_error": "In our tests of r²SCAN on nine mostly stiff crystals without moments, the gap's dE/d ln V was on average 1.0 eV from the measured one and its dE/dP 7 meV per GPa, though a soft crystal's error per GPa can be many times that."}, "notes": ["The slopes leave out spin–orbit coupling, which can change them.", "The remaining notes are on the crystal's structure and ground state.", "The gap in r²SCAN is typically 20 to 30% too narrow, by our tests."], "caution": "Some of these results are doubtful; see the notes after them.", "values": {"gap_slope_with_pressure_meV_per_GPa": 4.5, "gap_slope_with_log_volume_eV": -0.74, "least_direct_gap_slope_with_log_volume_eV": null, "hydrostatic_bulk_modulus_GPa": 166}, "structure": {"cell": {"a": 5.728, "b": 3.281, "c": 5.915, "beta": 109.63}, "sites": [["Ca", "1a", 0, 0, 0], ["Ca", "1e", 0.5, 0.5, 0], ["Hf", "1f", 0, 0.5, 0.5], ["Sn", "1g", 0.5, 0, 0.5], ["N", "2m", 0.2302, 0, 0.719], ["N", "2n", 0.2607, 0.5, 0.2854]], "relaxed_in": "r²SCAN", "starting_structure": "a calculated one from the Alexandria database"}, "ground_state": {"method": "r²SCAN", "program": "dft", "energy_above_hull_meV_per_atom": 46, "band_gap_eV": 1.58, "band_gap_with_spin_orbit_eV": 1.55, "magnetic_order": "none"}, "notes_on_the_results": {"notes": ["With 2% less and more volume (steps of 0.02 in ln V), and the shape and atoms relaxed, the pressure changes by +3.47 and −3.18 GPa, which is a bulk modulus of 166 GPa. Each 1% of volume changes a by 0.36%, b by 0.29% and c by 0.36%, and the angles too.", "The r²SCAN gap changes by +13 meV when squeezed and by −17 meV when stretched, so dE/d ln V is −0.74 eV and dE/dP is 4.5 meV per GPa.", "The least direct gap changes by −21 meV when squeezed and by −17 meV when stretched. Those make no single slope. The squeezed side alone gives a dE/d ln V of 1.04 eV and the stretched side −0.83, and neither counts as a result.", "A slope of under 1 eV in the volume is within the method's error, so even its sign is unsure."]}, "run_times": {"this_property": ["r²SCAN relaxation in a fixed cell, 7 runs (8 atoms, 384 k-points): from 9 s (1 step) to 15 s (3 steps) on 16 vCPUs (AMD EPYC), summing to 86 s.", "r²SCAN single point with band energies, 3 runs (8 atoms): from 14 s (96 k-points, bands at 88 k-points) to 15 s (100 k-points, bands at 92 k-points) on 4 vCPUs (AMD EPYC), summing to 43 s.", "Together these used 26 vCPU-minutes."]}}